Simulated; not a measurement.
{"fragment": "AlH(hfac)", "formula": "AlC5H2O2F6", "abbreviations": {"hfac": "hexafluoroacetylacetonate, C5HO2F6"}, "face": "η₂-CuAl(001)", "about": "Part of a network of reactions for the thermal atomic layer deposition of CuAl on itself. The slab was cut from the crystal at rev-vdW-DF2's lattice (a = 12.064, b = 4.085, c = 6.914 Å), and is 11.3 Å thick, with its lowest 70% of atoms held and Al and Cu outermost. That cell is monoclinic, with β = 124.9°. In rev-vdW-DF2 it had the lowest surface energy of 43 endings of 6 low-index faces that aren't polar, each in its smallest cell, at chemical potentials midway between those of the film's equilibria with its two neighbouring solids. In rev-vdW-DF2's tests of this slab with Cl, CO and an adatom, a finer k-mesh than the energies' moved an energy of adsorption by up to 0.02 eV (1.6%), a wider cell (where the site was the same) by 0.01 eV (1.1%), and more held layers by 0.05 eV (3.6%), where the percentages are of those energies' mean size. The film is taken to be this form of the crystal, though it may grow in another, or be amorphous.", "method": "Plane-wave PAW DFT. rev-vdW-DF2 made the structures and vibrations, from starts that learned potentials proposed, and r²SCAN+rVV10, optB88-vdW and RPBE are single points on those structures. optB88-vdW is close kin to rev-vdW-DF2, so their agreement shows little, and RPBE has no dispersion, so it binds large fragments too weakly. A star marks what is adsorbed. Each fragment is alone in its cell on a clean face, where a film that grows is crowded and rough. Energies are electronic, with no zero-point energy unless they say so. The slab is Al72Cu66, with its lowest 96 atoms held, in a cell of 1.48 nm² by 30 Å, with a dipole correction. Its k-mesh is 2×2 shifted for structures and 3×3 shifted for energies, which are extrapolated from a Gaussian smearing of 0.2 eV. Each energy had a search for lower electronic states. rev-vdW-DF2's also tested for a magnet, and the other methods have spin only where it found one. Free molecules and solids were relaxed in rev-vdW-DF2 too, in cells and meshes of their own, and each method has one cutoff for them and the slab. Atoms count as bonded within 1.22 times the sum of their covalent radii plus 0.1 Å, and hollows of different stacking aren't told apart. Wavenumbers are with the slab held still, so by the reduced mass the stretch of a bond to one of its atoms is too low, by up to about half where that atom is much the lighter.", "search": "The learned potential PET-MAD relaxed 112 starts, which were made by docking it at random sites. It then tried 96 changes to the lowest. Another learned potential relaxed 144 more starts. DFT relaxed 4 of the proposed structures.", "known_errors": ["Against 9 binding energies of H, O and small molecules on Ru, Rh and Ir, derived from measurements, the mean absolute error was 0.33 eV (29% of the mean size) in rev-vdW-DF2, 0.49 (43%) in r²SCAN+rVV10, 0.33 (29%) in optB88-vdW and 0.29 (25%) in RPBE. In rev-vdW-DF2, all of them were too strong. RPBE's error is mostly that of NH₃ and two alkanes, which it binds too weakly or not at all. In rev-vdW-DF2, 7 differences between them of over 0.2 eV (0.61 on average) were 25% off, and 100% had the right sign. So rev-vdW-DF2 missed our pass mark (0.2 eV and 25%, with differences under 50% off and 85% right in sign). Trends between faces are barely tested. No measured case had a halogen, a precursor or a large ligand, or was on Mo or a compound.", "In all 26 whole reactions that were checked against tabulated enthalpies (of metal halides, carbonyls and RuO₄), all four methods put the way from the gaseous precursor to the film too far uphill, by a mean 1.6 to 1.9 eV a molecule (47% to 57% of the mean size). Their spread doesn't show this error, and how it's shared among the steps is unknown.", "A random 75 early fragments were searched again, about three times as hard and from another seed. In rev-vdW-DF2 that found a state over 0.1 eV lower (3% of a mean formation energy) in 6 of them, by at most 0.8 eV. The larger ones among them had had about 50 to 65 starts on PET-MAD, where later ones have 112."], "first_starts_that_became_something_else_on_PET-MAD": {"AlH(CF2C(O)CHC(CF3)O)* + F*": 23, "AlH(CF2C(O)CHC(CF3)O)F*": 7, "AlH(CF2C(O)CHC(CF2)O)* + 2 F*": 4, "Al(CF2C(O)CHC(CF3)O)* + F* + H*": 3, "others": 9}, "formation_energy_eV": {"reaction": "Al(solid) + 2 H2O(g) + 5 CH4(g) + 6 HF(g) → AlH(hfac)* + 14 H2(g)", "rev-vdW-DF2": 5.68, "r²SCAN+rVV10": 6.2, "optB88-vdW": 5.0, "RPBE": 9.06, "range": "4.06 eV, 63% of their mean size (1.20 eV without RPBE)", "signs": "agree"}, "in_rev-vdW-DF2": {"bonded": "Al to 2 Al and 1 Cu; O to 1 Al (×2); C to 1 Al", "bonds_to_the_slab_Å": {"Al1–Cu(s)": [2.38], "Al1–Al(s)": [2.9, 2.9], "O3–Al(s)": [1.91], "C7–Al(s)": [2.17], "O8–Al(s)": [1.94]}, "own_bonds_Å": {"Al1–H2": 1.58, "Al1–O3": 1.9, "O3–C4": 1.38, "C4–C5": 1.34, "C5–C7": 1.48, "Al1–O8": 1.88, "C7–O8": 1.46, "C7–C9": 1.52, "C9–F10": 1.37, "C9–F11": 1.36, "C9–F12": 1.36, "C4–C13": 1.5, "C13–F14": 1.35, "C13–F15": 1.35, "C13–F16": 1.39}, "bader_charge_e": -1.24, "bader_charges_e": {"Al1": 2.16, "O3": -1.45, "C4": 0.48, "C5": -0.03, "C7": 0.0, "O8": -1.41, "C9": 1.7, "F10": -0.66, "F11": -0.64, "F12": -0.62, "C13": 1.71, "F14": -0.62, "F15": -0.63, "F16": -0.65}, "work_function_eV": {"clean": 4.1, "with_it": 4.59}, "d_band_centre_of_the_bonded_atoms_when_clean_eV": -3.42, "largest_move_of_a_slab_atom_Å": 0.42, "poses_and_their_eV_above_it_on_the_structures_mesh": [["Al to 2 Al and 1 Cu; O to 1 Al (×2); C to 1 Al", 0.0], ["Al to 1 Al and 1 Cu; O to 1 Al (×2); C to 1 Al", 0.16]], "structure_Å": "Al1 0.00 0.00 2.14; H2 0.62 0.12 3.60; O3 -1.46 1.19 1.98; C4 -2.58 0.85 2.71; C5 -3.01 -0.42 2.81; H6 -3.90 -0.62 3.40; C7 -2.44 -1.59 2.10; O8 -1.00 -1.56 1.87; C9 -2.70 -2.84 2.92; F10 -2.12 -3.95 2.38; F11 -4.03 -3.10 3.04; F12 -2.20 -2.75 4.18; C13 -3.25 2.01 3.39; F14 -2.40 2.69 4.18; F15 -4.32 1.63 4.12; F16 -3.71 2.93 2.46; Cu(s) 0.78 0.19 -0.10; Al(s) -0.17 -2.18 0.23; Al(s) -1.31 1.64 0.13; Al(s) -3.46 -1.38 0.20"}, "doubts": ["Some of these results are doubtful; see the notes after them."], "notes_on_the_results": {"doubts": ["In DFT 1 of its 4 starts didn't stay whole, and the lowest of those became AlH(CF2C(O)CHC(CF3)O)* + F*, so this minimum may be a high and short-lived one, whose energy is no guide to how strongly the face binds it."]}, "run_times": ["a search for a fragment's poses with the learned potential PET-MAD (154 atoms): 1,699 s on 16 vCPUs (AMD EPYC).", "relaxations with a learned potential, and not DFT (154 atoms): 15 s on one shared H100.", "rev-vdW-DF2 relaxation of a slab, 5 runs (138 to 154 atoms): 83 to 569 s each on 16 vCPUs (AMD EPYC, Intel Xeon).", "rev-vdW-DF2 single point on a slab, with a search for lower electronic states, 2 runs (138 atoms): 58 to 892 s each on 16 vCPUs (AMD EPYC, Intel Xeon).", "r²SCAN+rVV10 single point on a slab, with a search for lower electronic states, 2 runs (138 to 154 atoms): 311 to 396 s each on 16 vCPUs (AMD EPYC).", "optB88-vdW single point on a slab, with a search for lower electronic states, 2 runs (138 to 154 atoms): 238 to 242 s each on 16 vCPUs (Intel Xeon).", "RPBE single point on a slab, with a search for lower electronic states, 2 runs (138 to 154 atoms): 166 to 588 s each on 16 vCPUs (Intel Xeon).", "a run of the DFT code that needed more memory (154 atoms): 1,849 s on 16 vCPUs (Intel Xeon).", "rev-vdW-DF2 single point on a slab, with a search for lower electronic states (154 atoms): 348 s on 32 vCPUs (AMD EPYC).", "rev-vdW-DF2 force constants of an adsorbate by finite differences in the DFT code, 3 runs (154 atoms): 1,276 to 2,301 s each on 16 vCPUs (AMD EPYC, Intel Xeon)."]}